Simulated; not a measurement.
{"formula": "Rb2AgPBr6", "space_group": "Fm-3m", "property": "effective masses", "method": {"name": "r²SCAN+rVV10 without spin–orbit coupling or phonons, as the bare bands' conductivity masses, averaged over each edge's carriers at 300 K", "program": "The DFT code and BoltzTraP2 26.3.1"}, "notes": ["The distance to the next band is the least at one k-point, among the states within 0.1 eV of the edge.", "The remaining notes are on the crystal's structure and ground state.", "r²SCAN+rVV10 puts Cu's and Ag's filled d levels too high, so such a compound's gap is typically 1 to 2 eV too narrow, and can close."], "caution": "Some of these results are doubtful; see the notes after them.", "values": {"electron_mass_mₑ": 0.26, "electron_density_of_states_mass_mₑ": 0.64, "effective_density_of_conduction_states_at_300_K_per_cm3": 1.3e+19, "conduction_bottom_at": "L", "distance_to_the_next_conduction_band_eV": 2.45, "hole_mass_mₑ": 0.33, "hole_density_of_states_mass_mₑ": 0.93, "effective_density_of_valence_states_at_300_K_per_cm3": 2.3e+19, "valence_top_at": "X", "distance_to_the_next_valence_band_eV": 1.08}, "structure": {"cell": {"a": 10.639}, "sites": [["Rb", "8c", 0.25, 0.25, 0.25], ["Ag", "4a", 0, 0, 0], ["P", "4b", 0.5, 0.5, 0.5], ["Br", "24e", 0.2587, 0, 0]], "relaxed_in": "r²SCAN+rVV10", "starting_structure": "a calculated one from the Alexandria database"}, "ground_state": {"method": "r²SCAN+rVV10", "program": "dft", "energy_above_hull_meV_per_atom": 23, "magnetic_order": "none"}, "notes_on_the_results": {"notes": ["The gap of these bands, 0.52 eV, is well under HSE06's with spin–orbit coupling, 0.95, so a light band's mass is probably too light."], "on_the_method": {"known_error": "These bands' gap is far from HSE06's, which our tests don't cover, and a light band's mass can then be off by a factor of two or more."}}, "run_times": {"this_property": ["r²SCAN+rVV10 single point with band energies (10 atoms, 4×4×4 k-mesh, bands at 16 k-points): 10 s on 4 vCPUs (Intel Xeon).", "r²SCAN+rVV10 single point with band energies, 5 runs (10 atoms, 4×4×4 k-mesh): from 8 s (bands at 154 k-points) to 18 s (bands at 320 k-points) on 16 vCPUs (Intel Xeon), summing to 59 s.", "BoltzTraP2, band interpolation and Boltzmann transport (10 atoms, 2 bands, 459 irreducible k-points): 10 s on 4 vCPUs (AMD EPYC).", "Together these used 17 vCPU-minutes."]}}